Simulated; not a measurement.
{"formula": "BaNiSb2", "space_group": "Cmcm", "property": "electric field gradients and quadrupole couplings", "method": {"name": "r²SCAN+rVV10", "program": "our DFT code", "known_error": "In our tests on 74 crystals, 83 quadrupole couplings of various elements lay typically 10% from the measured ones, and within 25% four times in five, though small ones can be far off."}, "notes": ["The gradients are for atoms at rest. Vzz is the tensor's principal value of largest size. A coupling is the size of eQVzz/h, for the isotope's tabulated quadrupole moment Q (Stone, IAEA, INDC(NDS)-0833, 2021). A site's number counts its element's sites in the structure's order.", "Spin–orbit coupling is left out, which can move the gradients at and beside Sb. In our tests it moved some heavy elements' by next to nothing, and Bi's in Bi₂Se₃ by over half.", "The gradient at Ni is less sure than the known error says. In our repeats of gradients over 0.3 × 10²¹ V/m² that passed our other checks, our DFT code's and VASP's sizes differed by over a quarter at 17 of 48 sites of Ni and 12 of 44 of Ir, against 4% of all others."], "caution": "Some of these results are doubtful; see the notes after them.", "values": {"sites": {"Ba": {"Vzz_1e21_V_per_m2": -1.17, "asymmetry": 0.95, "isotope": "137Ba", "quadrupole_coupling_size_MHz": 6.7, "highest_NQR_line_MHz": 3.82}, "Ni": {"Vzz_1e21_V_per_m2": 1.33, "asymmetry": 0.05, "isotope": "61Ni", "quadrupole_coupling_size_MHz": 5.22, "highest_NQR_line_MHz": 2.61}, "Sb1": {"Vzz_1e21_V_per_m2": -33.0, "asymmetry": 0.79, "Vzz_axis": "along a", "isotope": "121Sb", "quadrupole_coupling_size_MHz": 433, "highest_NQR_line_MHz": 118}, "Sb2": {"Vzz_1e21_V_per_m2": -19.3, "asymmetry": 0.23, "Vzz_axis": "along b", "isotope": "121Sb", "quadrupole_coupling_size_MHz": 254, "highest_NQR_line_MHz": 75.3}}}, "structure": {"cell": {"a": 4.838, "b": 17.941, "c": 4.779}, "sites": [["Ba", "4c", 0, 0.1056, 0.25], ["Ni", "4c", 0, 0.3085, 0.25], ["Sb", "4c", 0, 0.4503, 0.25], ["Sb", "4c", 0, 0.7497, 0.25]], "relaxed_in": "r²SCAN+rVV10", "starting_structure": "a calculated one from the Alexandria database"}, "ground_state": {"method": "r²SCAN+rVV10", "program": "our DFT code", "energy_above_hull_meV_per_atom": 7, "magnetic_order": "none"}, "notes_on_the_results": {"notes": ["By Löwdin's projections, Sb1's p orbital along the axis of Vzz holds 1.38 electrons, and the two across it 1.05 each on average; Sb2's p orbital along the axis of Vzz holds 1.31 electrons, and the two across it 1.11 each on average. These counts move charge from anions to cations, so they compare only between sites with like neighbours, and to about 0.03 electron. In our tests such counts followed large changes of a gradient, but not always those of about 10%.", "At Ba and Ni, a coarser mesh of k-points may change the gradient by up to a quarter, or by 0.04 × 10²¹ V/m² where it is small.", "Where the asymmetry is near 1, Vzz's sign and axis say little."]}, "run_times": {"this_property": ["Our DFT code, r²SCAN+rVV10 single point with electric field gradients, 2 runs (8 atoms): 21 s (896 k-points) and 27 s (1,944 k-points) on 16 vCPUs (AMD EPYC).", "Our DFT code, r²SCAN+rVV10 single point (8 atoms, 448 k-points): 25 s on 16 vCPUs (AMD EPYC).", "Together these used 19 vCPU-minutes."]}}